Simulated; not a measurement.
{"formula": "BiAuS2", "space_group": "R-3m", "property": "large polarons", "method": {"name": "r²SCAN+rVV10, by Fröhlich's model and Feynman's solution of it, from the band masses, the Born charges and the vibrations at Γ, with the response to a field in r²SCAN", "program": "dft", "known_error": "In our tests on six simple semiconductors and halides, the electrons' coupling lay within 20% of the value that follows from measurements in five (listed by Devreese, arXiv:cond-mat/0004497) and was half of it in CuCl (whose measured phonon we took from memory), and holes, edges of d or f bands and compounds of Pb, Bi or Po weren't tested."}, "notes": ["Spin–orbit coupling is left out. Where an edge is made of the levels of Bi or Au, other than s levels, it can change that carrier's mass severalfold, and the other values change with the mass.", "Masses are in electron masses, at the polar phonons' energy from each band edge, and α is the Fröhlich coupling. The model leaves out short-range forces, which can trap a carrier whatever its α.", "Here k is in the reciprocal vectors of the cell that is given.", "The remaining notes are on the crystal's structure and ground state.", "Without spin–orbit coupling, the gap in r²SCAN+rVV10 of a compound of Pb, Bi or Po can be far wider than the real one, as it is in PbTe and Bi₂Te₃.", "With spin–orbit coupling a gap in r²SCAN+rVV10 is usually too narrow, so it needn't be nearer the real one than the gap without."], "caution": "Some of these results are doubtful; see the notes after them.", "structure": {"cell": {"a": 4.165, "c": 22.36}, "sites": [["Bi", "3a", 0, 0, 0], ["Au", "3b", 0, 0, 0.5], ["S", "6c", 0, 0, 0.3987]], "relaxed_in": "r²SCAN+rVV10", "starting_structure": "a calculated one from the Alexandria database"}, "values": {"electron_frohlich_coupling": null, "electron_polaron_binding_meV": null, "electron_polaron_mass_m_e": null, "hole_frohlich_coupling": null, "hole_polaron_binding_meV": null, "hole_polaron_mass_m_e": null, "mean_longitudinal_polar_phonon_meV": null}, "ground_state": {"method": "r²SCAN+rVV10", "program": "dft", "energy_above_hull_meV_per_atom": 91, "magnetic_order": "none"}, "notes_on_the_results": {"notes": ["A polar vibration is so soft that the coupling depends on small errors in the forces. The lowest polar one lies at 41 cm⁻¹, and its kinetic energy is 54% Au and 46% Bi. Adding (2.5 meV)² to the square of each vibration's energy changes the coupling by more than our limit of 8%.", "ε∞ is 8.83 and ε₀ is 28.2, and 1/ε∞ − 1/ε₀, as a mean over directions, is 0.0740. The longitudinal polar modes that screen most lie between 7 and 30 meV. One mean stands for them only roughly. Of all this, only ε∞ counts as a value.", "Electrons, at Γ: the conductivity mass is 0.26, and α uses ⟨√m⟩² = 0.30. Summed over the polar modes, α is 1.17, and with a mean phonon of 16 meV the length √(ħ/2mω) is 28.3 Å. The polaron is bound by 18.9 meV, and its mass is 0.34. With the band's anisotropy, the coupling is taken to add to the polaron's mass as α = 1.48 would in a round band. By direction and band, the masses run from about 0.18 to 1.3 or more, so one mass stands for them only roughly. None of these numbers for the electrons counts as a value, since they rest on that soft vibration.", "Holes, at a point near k = (0.26, 0.26, 1.5): the conductivity mass is 0.58, and α uses ⟨√m⟩² = 0.90. Summed over the polar modes, α is 2.24, and with a mean phonon of 17 meV the length √(ħ/2mω) is 16.0 Å. The polaron is bound by 38.2 meV, and its mass is 1.2. With the band's anisotropy, the coupling is taken to add to the polaron's mass as α = 3.25 would in a round band. By direction and band, the masses run from about 0.22 to 2.9 or more, so one mass stands for them only roughly. None of these numbers for the holes counts as a value, since they rest on that soft vibration.", "With so narrow a calculated gap, ε∞ and a light band's mass can be far off, and the polarons' values with them.", "The remaining notes are on the crystal's structure and ground state.", "Another structure of this formula, one built by analogy with a form of AgBiS₂, in space group P3_221, lies 36 meV per atom below the crystal."]}, "run_times": {"this_property": ["r²SCAN+rVV10 finite-difference Γ-point phonons with their ground state (4 atoms, 196 k-points): 17 s on 16 vCPUs (Intel Xeon).", "r²SCAN DFPT permittivity and Born charges with their ground state (4 atoms, 196 k-points, further k-points of its own for the field's response): 44 s on 4 vCPUs (Intel Xeon).", "r²SCAN+rVV10 single point with band energies, 3 runs (4 atoms, 100 k-points): from 6 s (bands at 1 k-point) to 20 s (bands at 197 k-points) on 4 vCPUs (Intel Xeon), summing to 38 s.", "Together these used 10 vCPU-minutes."]}}